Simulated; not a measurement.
{"material": "Nb3S4", "space_group": "P6_3/m (176)", "method": "Plane-wave PAW DFT in our DFT code, on a perfect, fully ordered crystal, which may really be disordered, or stable only at another pressure or temperature. The main method, r²SCAN, relaxed it at 0 K within its space group, and searched its primitive cell for a lower electronic or magnetic state. Its Fermi surface is in r²SCAN, PBEsol, LAK (the meta-GGA of Lebeda, Aschebrock and Kümmel), HSE06 and r²SCAN with spin–orbit coupling, all from that structure and any moments, with no further search. Spin–orbit coupling is left out unless it's named. The interpolated bands were cut into sheets at a row of energies, for a thermal mean at 295 K, and Chambers's formula was summed over the electrons' semiclassical orbits on them, without magnetic breakdown. Except in any section on phonons, the scattering isn't calculated. Every state is assumed to have either the same mean free path λ or the same relaxation time, whose size then cancels from the weak-field Hall coefficient. In r²SCAN with spin–orbit coupling the sheets are the program's coarser ones, since the run with the usual ones failed. The Hall tensors for assumed scattering in r²SCAN with spin–orbit coupling, at 295 K, and any bands' parts of them, come instead from further runs, in which our own code summed the weak-field limit of Chambers's formula over the sheets' triangles, with no orbits. Those sheets were cut at the usual accuracy.", "definitions": "The Hall tensor R is that of E = (R B) × J, and is negative for electrons. Its mean is a third of its trace. The Hall density is 1/|eR|, from that mean, and counts the carriers only for a single round pocket. ρλ is the resistivity times an equal path, and its mean is that of the mean conductivity. The Hall mobility is the size of the mean R over the mean resistivity, so in an anisotropic metal it mixes directions. It's left out where the anisotropy is extreme, or puts it above the mobility for every choice of axes. The ballistic conductance is per area of the named plane. x lies along a, y in the plane of a and b, and z at right angles to both.", "tests": "Our tests, as shares of a Hall tensor's largest component (or of 0.5e-10 m³/C, if that is more), for assumed scattering: in the main method, finer meshes and sheets moved about 4,000 metals' tensors at 0 K by a median 0.3%, about one in 100 by over 10%, and the worst by 56%. Our own sum over the triangles stands in for the orbits where the usual sheets failed, where ρλ differs over tenfold between directions, or where the tensors at 0 and 295 K lie very far apart. In PBEsol, VASP with BoltzTraP2 repeated 131 cells of up to 8 atoms within a median 2.5% for equal paths and 5% for equal times, though a tenth were over about 20% off, and the worst 73%. The finer settings moved the mean transverse magnetoresistance at 100 T nm by a median 0.3% of itself and up to 20%, where it's over 0.001%. HSE06's k-mesh is twice as coarse as the others', and neither it nor the phonons' meshes were tested.", "lab_check": "Our Hall coefficients missed their lab check, which was fixed beforehand for equal paths. In 15 nonmagnetic compounds at room temperature, two of them silicides and none an aluminide, the main method's differed from the measured ones by a median 59%, with one sign wrong, and 5 of 14 elements' signs were wrong too. For equal times the compounds' differed by 57%, with no sign wrong. With the phonons' own scattering they differed by 39%, with no sign wrong, in the 14 that gave a value. Most of the measurements are of films or were read off figures, and three doubtful ones were left out. Other studies of three of our worst misses, which we looked for only afterwards, differ from those used by up to tenfold and lie nearer to ours, so these figures may overstate our errors up to twofold.", "series": ["The Nb–S system: Hall coefficients", "Crystals in P6_3/m with 6 Nb and 2+6 X in the primitive cell: Hall coefficients"], "doubts": ["Some of these results are doubtful; see the notes after them."], "with_the_phonons'_scattering": "Its phonons weren't calculated, so its stability is unchecked too.", "Hall_coefficient_at_295_K_for_assumed_scattering_1e-10_m3_C": {"r²SCAN": {"equal_mean_free_paths": {"field along a": 1.91, "field along c": 20.1, "mean": 7.99}, "equal_relaxation_times": {"field along a": -9.92, "field along c": 7.96, "mean": -3.96}}, "PBEsol": {"equal_mean_free_paths": {"field along a": 2.68, "field along c": 4.02, "mean": 3.13}, "equal_relaxation_times": {"field along a": -5.07, "field along c": -0.206, "mean": -3.44}}, "LAK": {"equal_mean_free_paths": {"field along a": 1.74, "field along c": 28.5, "mean": 10.7}, "equal_relaxation_times": {"field along a": -10.7, "field along c": 9.5, "mean": -3.99}}, "HSE06": {"equal_mean_free_paths": {"field along a": 0.967, "field along c": 20.5, "mean": 7.47}, "equal_relaxation_times": {"field along a": -12.3, "field along c": -7.24, "mean": -10.6}}, "r²SCAN with spin–orbit coupling": {"equal_mean_free_paths": {"field along a": 1.65, "field along c": 16.1, "mean": 6.47}, "equal_relaxation_times": {"field along a": -9.41, "field along c": 7.1, "mean": -3.91}}}, "its_mean_for_equal_paths": {"sign": "All 5 methods with a value have it positive, though they share that assumption.", "range_across_methods_1e-10_m3_C": 7.57, "as_percent_of_their_mean_size": 110.0, "equal_times_give_the_opposite_sign_in": ["r²SCAN", "PBEsol", "LAK", "HSE06", "r²SCAN with spin–orbit coupling"]}, "by_band_in_r²SCAN_for_equal_paths": {"about": "The bands near the Fermi level, upwards in energy, but for those with next to no part. Two that a screw axis sticks together on a face of the zone count as one.", "bands": [{"percent_of_the_conductivity": 9.9, "part_of_the_mean_Hall_coefficient_1e-10_m3_C": 5.41}, {"percent_of_the_conductivity": 59.4, "part_of_the_mean_Hall_coefficient_1e-10_m3_C": 5.88}, {"percent_of_the_conductivity": 30.7, "part_of_the_mean_Hall_coefficient_1e-10_m3_C": -3.3}]}, "magnetoresistance": {"about": "The rise of the resistivity in a field, in % and to no finer than 0.001, for equal paths. It depends only on the field times the path. A mean is over fields and currents along x, y and z. These values have no lab check.", "transverse_mean": {"r²SCAN": {"100 T nm": 2.1, "1000 T nm": 73.0}, "PBEsol": {"100 T nm": 2.4, "1000 T nm": 76.0}, "LAK": {"100 T nm": 1.9, "1000 T nm": 77.0}, "HSE06": {"100 T nm": 1.7, "1000 T nm": 83.0}, "r²SCAN with spin–orbit coupling": {"100 T nm": 1.8, "1000 T nm": 68.0}}, "longitudinal_mean": {"r²SCAN": {"100 T nm": 1.1, "1000 T nm": 29.0}, "PBEsol": {"100 T nm": 1.2, "1000 T nm": 29.0}, "LAK": {"100 T nm": 0.99, "1000 T nm": 31.0}, "HSE06": {"100 T nm": 0.93, "1000 T nm": 35.0}, "r²SCAN with spin–orbit coupling": {"100 T nm": 0.96, "1000 T nm": 27.0}}, "in_r²SCAN_at_100_T_nm": {"field along x": {"current along x": 1.6, "current along y": 4.1, "current along z": 0.48}, "field along y": {"current along x": 4.1, "current along y": 1.6, "current along z": 0.48}, "field along z": {"current along x": 1.6, "current along y": 1.6, "current along z": 0.084}}}, "Fermi_surface": {"r²SCAN": {"rho_lambda_1e-16_ohm_m2": {"along a": 103.0, "along c": 18.4, "mean": 40.6}, "mean_speed_1e5_m_s": 2.54, "ballistic_conductance_1e15_S_m2": {"(0001)": 0.308, "(10-10)": 0.102, "(11-20)": 0.102, "(10-11)": 0.287}}, "PBEsol": {"rho_lambda_1e-16_ohm_m2": {"along a": 84.6, "along c": 17.4, "mean": 37.0}, "mean_speed_1e5_m_s": 2.3, "ballistic_conductance_1e15_S_m2": {"(0001)": 0.33, "(10-10)": 0.12, "(11-20)": 0.12, "(10-11)": 0.308}}, "LAK": {"rho_lambda_1e-16_ohm_m2": {"along a": 121.0, "along c": 18.6, "mean": 42.7}, "mean_speed_1e5_m_s": 2.8, "ballistic_conductance_1e15_S_m2": {"(0001)": 0.301, "(10-10)": 0.09, "(11-20)": 0.0903, "(10-11)": 0.279}}, "HSE06": {"rho_lambda_1e-16_ohm_m2": {"along a": 177.0, "along c": 18.6, "mean": 46.1}, "mean_speed_1e5_m_s": 3.72, "ballistic_conductance_1e15_S_m2": {"(0001)": 0.293, "(10-10)": 0.072, "(11-20)": 0.0725, "(10-11)": 0.272}}, "r²SCAN with spin–orbit coupling": {"rho_lambda_1e-16_ohm_m2": {"along a": 106.0, "along c": 18.5, "mean": 41.2}, "mean_speed_1e5_m_s": 2.54, "ballistic_conductance_1e15_S_m2": {"(0001)": 0.305, "(10-10)": 0.0991, "(11-20)": 0.0993, "(10-11)": 0.284}}}, "at_0_K": {"Hall_coefficient_1e-10_m3_C": {"r²SCAN": {"equal_mean_free_paths": {"field along a": 10.9, "field along c": 29.7, "mean": 17.2}, "equal_relaxation_times": {"field along a": -16.3, "field along c": 0.751, "mean": -10.6}}, "LAK": {"equal_mean_free_paths": {"field along a": -1.25, "field along c": 30.9, "mean": 9.46}, "equal_relaxation_times": {"field along a": -13.8, "field along c": -4.19, "mean": -10.6}}, "HSE06": {"equal_mean_free_paths": {"field along a": -0.198, "field along c": 8.84, "mean": 2.82}, "equal_relaxation_times": {"field along a": -13.8, "field along c": -25.9, "mean": -17.8}}, "r²SCAN with spin–orbit coupling": {"equal_mean_free_paths": {"field along a": 12.3, "field along c": 29.6, "mean": 18.1}, "equal_relaxation_times": {"field along a": -16.0, "field along c": -0.315, "mean": -10.8}}}, "largest_change_of_a_component_with_finer_meshes_and_sheets_in_r²SCAN": {"equal_mean_free_paths": {"1e-10_m3_C": 0.23, "percent_of_the_largest_component": 0.8}, "equal_relaxation_times": {"1e-10_m3_C": 0.014, "percent_of_the_largest_component": 0.1}}}, "copper_calculated_likewise": {"Hall_coefficient_at_295_K_1e-10_m3_C": {"with_the_phonons'_scattering": {"r²SCAN": -0.399, "PBEsol": -0.389, "RPBE": -0.477}, "equal_mean_free_paths": {"r²SCAN": -0.357, "PBEsol": -0.358, "LAK": -0.35, "HSE06": -0.375}, "equal_relaxation_times": {"r²SCAN": -0.452, "PBEsol": -0.453, "LAK": -0.444, "HSE06": -0.472}}, "transverse_magnetoresistance_at_100_T_nm_percent": {"r²SCAN": 0.027, "PBEsol": 0.027, "LAK": 0.027, "HSE06": 0.028}}, "structure_in_r²SCAN": {"conventional_cell": {"lengths_A": [9.6493, 9.6493, 3.3864], "angles_deg": [90.0, 90.0, 120.0]}, "primitive_vectors_A": [[9.6493, 0.0, 0.0], [-4.8247, 8.3565, 0.0], [0.0, 0.0, 3.3864]], "fractional_sites": [["Nb", 0.4852, 0.1118, 0.25], ["Nb", 0.8882, 0.3733, 0.25], ["Nb", 0.6267, 0.5148, 0.25], ["Nb", 0.5148, 0.8882, 0.75], ["Nb", 0.1118, 0.6267, 0.75], ["Nb", 0.3733, 0.4852, 0.75], ["S", 0.3333, 0.6667, 0.25], ["S", 0.6667, 0.3333, 0.75], ["S", 0.3464, 0.2884, 0.25], ["S", 0.7116, 0.058, 0.25], ["S", 0.942, 0.6536, 0.25], ["S", 0.6536, 0.7116, 0.75], ["S", 0.2884, 0.942, 0.75], ["S", 0.058, 0.3464, 0.75]]}, "notes_on_the_results": {"doubts": ["In HSE06 the program warned of a possible lower state, with a gap or unpaired spins, though true metals can get that warning too. None was searched for.", "The mean Hall coefficient's sign depends on the scattering: r²SCAN's for equal paths is the opposite of that for equal times, and so may be wrong.", "In r²SCAN its ρλ differs 5.6-fold between directions, so a polycrystal's Hall coefficient can lie far from this mean."]}, "run_times": ["r²SCAN relaxation of the crystal, with a search for lower electronic states, in our DFT code (14 atoms): 294 s on 32 vCPUs (Intel Xeon).", "r²SCAN Fermi sheets at 295 K, with their orbits in a magnetic field, in our DFT code (14 atoms): 373 s on 16 vCPUs (Intel Xeon).", "r²SCAN Fermi sheets at 0 K, with their orbits in a magnetic field, in our DFT code, 2 runs (14 atoms): 19 to 32 s each on 16 vCPUs (AMD EPYC, Intel Xeon).", "PBEsol Fermi sheets at 295 K, with their orbits in a magnetic field, in our DFT code (14 atoms): 135 s on 16 vCPUs (AMD EPYC).", "LAK Fermi sheets at 295 K, with their orbits in a magnetic field, in our DFT code (14 atoms): 324 s on 16 vCPUs (Intel Xeon).", "LAK Fermi sheets at 0 K, with their orbits in a magnetic field, in our DFT code (14 atoms): 23 s on 16 vCPUs (AMD EPYC).", "HSE06 Fermi sheets at 295 K, with their orbits in a magnetic field, in our DFT code (14 atoms): 224 s on 16 vCPUs (Intel Xeon).", "HSE06 Fermi sheets at 0 K, with their orbits in a magnetic field, in our DFT code (14 atoms): 168 s on 16 vCPUs (AMD EPYC).", "r²SCAN with spin–orbit coupling Fermi sheets at 295 K, with their orbits in a magnetic field, in our DFT code, in which at least one calculation stopped for want of memory: 264 s on 16 vCPUs (Intel Xeon).", "r²SCAN with spin–orbit coupling Fermi sheets at 295 K, with their orbits in a magnetic field, in our DFT code (14 atoms): 89 s on 16 vCPUs (AMD EPYC 9755).", "r²SCAN with spin–orbit coupling Fermi sheets at 0 K, with their orbits in a magnetic field, in our DFT code (14 atoms): 126 s on 16 vCPUs (AMD EPYC 9755).", "r²SCAN with spin–orbit coupling Fermi sheets at 295 K, for the sum over their triangles, in our DFT code (14 atoms): 559 s on 16 vCPUs (Intel Xeon)."]}